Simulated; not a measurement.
{"formula": "MgTa2N3", "space_group": "P6_3/mcm", "property": "relaxed structure and formation energy", "method": {"name": "r²SCAN", "program": "dft", "known_error": "On compounds other than oxides and halides in our tests, it missed measured formation enthalpies by 0.06 eV per atom and volumes by 1.6% on average. Its competing phases and elements may have used one too. Put on one zero, their energies agreed within 0.13 meV per atom in nine of ten, but about one magnetic run in fifty ended in another state."}, "notes": ["A learned potential took the relaxation's first steps, and DFT finished it. No distortion of lower symmetry was looked for, except any that an order of spins or orbitals brings, so the crystal may be unstable against one.", "The values with spin–orbit coupling rest on a further run, with no atom moved. All the others leave it out.", "The hull is built from a list of measured and predicted phases of these elements, in the same method. Most of those were relaxed by a learned potential and then loosely by DFT, which in a few left the potential's cell as it was.", "In our tests the cohesive energies of 22 transition metals missed by 0.4 eV per atom on average, and a compound carries its elements' errors in proportion.", "A label such as Ta1 counts that element's sites, in the structure's order.", "The formation energy is relative to hcp Mg, bcc Ta and N₂ molecules.", "The relaxed crystal is itself among the listed phases, one from the Materials Project."], "caution": "Some of these results are doubtful; see the notes after them.", "values": {"formation_energy_eV_per_atom": -1.404, "energy_above_hull_meV_per_atom": 0, "cohesive_energy_eV_per_atom": 6.74, "band_gap_eV": 0.0, "states_at_fermi_level_per_eV_per_atom": 0.004, "unenhanced_sommerfeld_coefficient_mJ_per_K2_per_mol_of_atoms": 0.01, "density_g_per_cm3": 11.6, "volume_Å3_per_atom": 10.22, "magnetic_order": "none", "formation_energy_with_spin_orbit_eV_per_atom": -1.398, "band_gap_with_spin_orbit_eV": 0.0, "states_at_fermi_level_with_spin_orbit_per_eV_per_atom": 0.002, "dimensions_of_bonding": 3, "is_polar": false, "nearest_neighbours_Å": {"Ta–N": 2.12, "Mg–N": 2.15}, "neighbours": {"Mg": "6 N at 2.15 Å [MgN₆ octahedron]", "Ta1": "6 N at 2.12 Å, 6 Mg at 3.01 Å and 6 Ta at 3.14 Å [TaN₆ octahedron]", "Ta2": "6 N (4 at 2.20 and 2 at 2.21 Å), 8 Ta (4 at 2.99, 2 at 3.03 and 2 at 3.14 Å) and 4 Mg at 3.13 Å [TaN₆ trigonal prism]", "N": "4 Ta (1 at 2.12, 2 at 2.20 and 1 at 2.21 Å) and 2 Mg at 2.15 Å"}, "shortest_distances_of_other_pairs_Å": {"Mg–Mg": 3.01}, "lowest_mixture_of_other_formulas": [{"formula": "TaN", "space_group": "P-62m", "share_of_atoms": 0.5, "formation_energy_eV_per_atom": -1.359, "structure_is_from": "the Materials Project"}, {"formula": "Mg2TaN3", "space_group": "C2/m", "share_of_atoms": 0.5, "formation_energy_eV_per_atom": -1.323, "structure_is_by_analogy": true}], "energy_above_that_mixture_meV_per_atom": -64}, "structure": {"cell": {"a": 5.207, "c": 10.445}, "sites": [["Mg", "4d", "1/3", "2/3", 0], ["Ta", "2b", 0, 0, 0], ["Ta", "6g", 0.3359, 0, 0.25], ["N", "12k", 0.3288, 0, 0.6197]], "relaxed_in": "r²SCAN", "before_relaxation": {"source": "a calculated one from the Materials Project", "space_group": "P6_3/mcm", "cell": {"a": 5.213, "c": 10.458}, "sites": [["Mg", "4d", "1/3", "2/3", 0], ["Ta", "2b", 0, 0, 0], ["Ta", "6g", 0.3361, 0, 0.25], ["N", "12k", 0.329, 0, 0.6196]]}}, "notes_on_the_results": {"notes": ["The states at the Fermi level are averaged over about 0.1 eV. The mesh of k-points doesn't resolve so few, so they and the Sommerfeld coefficient are only rough.", "Learned potentials relaxed some other structures of this formula and put them higher, and DFT didn't calculate them. The nearest is in space group Immm, and is estimated to lie about 155 meV per atom higher.", "No lower state came from starting with parallel spins.", "It has no gap, as the valence and conduction bands overlap, by at least 0.05 eV.", "With spin–orbit coupling it has no gap, as the valence and conduction bands touch. Without it there is none, as they overlap by at least 0.05 eV.", "Its bands, in r²SCAN, touch or overlap only slightly, and that functional can close a real gap."]}, "run_times": {"relaxation_and_ground_state": ["The learned potential PET-MAD, first guess at the structure, which DFT may not use (24 atoms): 13 s on 4 vCPUs (Intel Xeon).", "r²SCAN single point, 5 runs (24 atoms): from 9 s (196 k-points, light settings) to 23 s (500 k-points) on 4 vCPUs, summing to 69 s.", "r²SCAN relaxation (24 atoms, 196 k-points, 6 steps): 28 s on 4 vCPUs (Intel Xeon 6975P-C).", "r²SCAN single point with band energies, 3 runs (24 atoms, 256 k-points): from 11 s (bands at 6 k-points) to 55 s (bands at 108 k-points) on 4 vCPUs, summing to 98 s.", "r²SCAN single point with band energies (24 atoms, 256 k-points, bands at 273 k-points): 23 s on 16 vCPUs (Intel Xeon).", "r²SCAN single point with density of states (24 atoms, 108 k-points, 864-point k-mesh for the density of states): 18 s on 4 vCPUs (AMD EPYC 9R45).", "r²SCAN+SOC single point with density of states (24 atoms, 108 k-points, 864-point k-mesh for the density of states): 2.1 min on 16 vCPUs (AMD EPYC).", "r²SCAN+SOC single point with band energies (24 atoms, 108 k-points, bands at 9 k-points): 29 s on 4 vCPUs (Intel Xeon 6975P-C).", "r²SCAN+SOC single point with band energies (24 atoms, 108 k-points, with a search for the band edges over many further k-points): 14 s on 16 vCPUs (AMD EPYC 9R45).", "Together these used 61 vCPU-minutes."]}}